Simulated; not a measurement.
{"formula": "Y2Ni7Zn3", "space_group": "P2/m", "property": "electric field gradients and quadrupole couplings", "method": {"name": "r²SCAN", "program": "our DFT code", "known_error": "In our tests on 74 crystals, 83 quadrupole couplings of various elements lay typically 10% from the measured ones, and within 25% four times in five, though small ones can be far off."}, "notes": ["The gradients are for atoms at rest. Vzz is the tensor's principal value of largest size. A coupling is the size of eQVzz/h, for the isotope's tabulated quadrupole moment Q (Stone, IAEA, INDC(NDS)-0833, 2021). A site's number counts its element's sites in the structure's order."], "caution": "Some of these results are doubtful; see the notes after them.", "structure": {"cell": {"a": 4.915, "b": 3.992, "c": 8.575, "beta": 90.85}, "sites": [["Y", "2m", 0.251, 0, 0.2422], ["Ni", "1b", 0, 0.5, 0], ["Ni", "1e", 0.5, 0.5, 0], ["Ni", "1f", 0, 0.5, 0.5], ["Ni", "2m", 0.2404, 0, 0.578], ["Ni", "2m", 0.2494, 0, 0.9218], ["Zn", "1h", 0.5, 0.5, 0.5], ["Zn", "2n", 0.241, 0.5, 0.7543]], "relaxed_in": "r²SCAN", "starting_structure": "a guess, made by putting other elements into another crystal's structure, and relaxing or resizing it with learned potentials"}, "values": {"sites": {"Y": {"Vzz_1e21_V_per_m2": 8.64, "asymmetry": 0.39}, "Ni1": {"Vzz_1e21_V_per_m2": -2.84, "asymmetry": 0.44, "isotope": "61Ni", "quadrupole_coupling_size_MHz": 11.1, "highest_NQR_line_MHz": 5.74}, "Ni2": {"Vzz_1e21_V_per_m2": -2.85, "asymmetry": 0.29, "isotope": "61Ni", "quadrupole_coupling_size_MHz": 11.2, "highest_NQR_line_MHz": 5.66}, "Ni3": {"Vzz_1e21_V_per_m2": 1.67, "asymmetry": 0.67, "isotope": "61Ni", "quadrupole_coupling_size_MHz": 6.54, "highest_NQR_line_MHz": 3.51}, "Ni4": {"Vzz_1e21_V_per_m2": -0.67, "asymmetry": 0.79, "isotope": "61Ni", "quadrupole_coupling_size_MHz": 2.61, "highest_NQR_line_MHz": 1.43}, "Ni5": {"Vzz_1e21_V_per_m2": 0.94, "asymmetry": 0.38, "isotope": "61Ni", "quadrupole_coupling_size_MHz": 3.67, "highest_NQR_line_MHz": 1.88}, "Zn1": {"Vzz_1e21_V_per_m2": 6.85, "asymmetry": 0.33, "Vzz_axis": "at 71° to its shortest bond (to Ni)", "isotope": "67Zn", "quadrupole_coupling_size_MHz": 20.2, "highest_NQR_line_MHz": 5.93}, "Zn2": {"Vzz_1e21_V_per_m2": 6.32, "asymmetry": 0.72, "Vzz_axis": "at 56° to its shortest bond (to Ni)", "isotope": "67Zn", "quadrupole_coupling_size_MHz": 18.6, "highest_NQR_line_MHz": 5.17}}}, "ground_state": {"method": "r²SCAN", "program": "our DFT code", "energy_above_hull_meV_per_atom": 0, "magnetic_order": "none"}, "notes_on_the_results": {"notes": ["The gradient at Ni1, Ni2, Ni3, Ni4 and Ni5 is less sure than the known error says. In our repeats of gradients over 0.3 × 10²¹ V/m² that passed our other checks, our DFT code's and VASP's sizes differed by over a quarter at 17 of 48 sites of Ni and 12 of 44 of Ir, against 4% of all others.", "At Y, Ni1, Ni2, Ni3, Ni4 and Ni5, a coarser mesh of k-points may change the gradient by up to a quarter, or by 0.04 × 10²¹ V/m² where it is small."]}, "run_times": {"this_property": ["Our DFT code, r²SCAN single point with electric field gradients, 2 runs (12 atoms): 27 s (504 k-points) and 39 s (1,144 k-points) on 16 vCPUs (AMD EPYC)."]}}